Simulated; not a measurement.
{"formula": "KFeS2", "space_group": "C2/c", "property": "effective masses", "method": {"name": "r²SCAN without spin–orbit coupling or phonons, as the bare bands' conductivity masses, averaged over each edge's carriers at 300 K", "program": "The DFT code and BoltzTraP2 26.3.1", "known_error": "We have no test on magnets or on bands as narrow as its electrons', whose masses depend strongly on the functional, and whose real carriers often hop as small polarons."}, "notes": ["A carrier's mass is the harmonic mean over directions.", "The distance to the next band is the least at one k-point, among the states within 0.1 eV of the edge.", "The moments are held in their order, which a real crystal may have lost at 300 K. Another order, even of nearly the same energy, can halve or double a heavy mass.", "Coordinates of k are in the reciprocal axes of the conventional cell.", "The remaining notes are on the crystal's structure and ground state.", "r²SCAN can choose the wrong magnetic order, or give one to a crystal that really has none."], "caution": "Some of these results are doubtful; see the notes after them.", "values": {"electron_mass_mₑ": 5.1, "electron_masses_by_direction_mₑ": {"at 4° from c": 2.2, "at 4° from the normal to the bc plane": 10, "along b": 25}, "electron_density_of_states_mass_mₑ": 5.9, "effective_density_of_conduction_states_at_300_K_per_cm3": 3.6e+20, "conduction_bottom_at": "zone-boundary point k = (0, 1, 0)", "distance_to_the_next_conduction_band_of_its_spin_eV": 0.04, "hole_mass_mₑ": 1.4, "hole_masses_by_direction_mₑ": {"at 13° from c": 0.76, "along b": 1.4, "at 13° from the normal to the bc plane": 6.1}, "hole_density_of_states_mass_mₑ": 2.3, "effective_density_of_valence_states_at_300_K_per_cm3": 8.7e+19, "valence_top_at": "zone-boundary point k = (0, 0, 0.5)", "distance_to_the_next_valence_band_of_its_spin_eV": 0.21}, "structure": {"cell": {"a": 7.086, "b": 11.338, "c": 5.42, "beta": 113.23}, "sites": [["K", "4e", 0, 0.1423, 0.25], ["Fe", "4e", 0, 0.5036, 0.25], ["S", "8f", 0.1949, 0.3911, 0.1067]], "relaxed_in": "r²SCAN", "starting_structure": "a measured one from the Crystallography Open Database"}, "ground_state": {"method": "r²SCAN", "program": "dft", "energy_above_hull_meV_per_atom": 0, "magnetic_order": "antiferromagnetic"}, "notes_on_the_results": {"notes": ["The gap of these bands, 1.26 eV, is well under HSE06's, 2.47, but HSE06 can overstate the gaps of such compounds, so either may be the nearer.", "The remaining notes are on the crystal's structure and ground state.", "Without a U, the gap in r²SCAN of a compound with moments on an open d shell can be several times too narrow."]}, "run_times": {"this_property": ["r²SCAN single point with band energies, 6 runs (8 atoms, 192 k-points, spin-polarised): from 11 s (bands at 1 k-point) to 38 s (bands at 298 k-points) on 16 vCPUs (AMD EPYC), summing to 2.5 min.", "BoltzTraP2, band interpolation and Boltzmann transport (8 atoms, 12 bands, 598 irreducible k-points): 10 s on 4 vCPUs (AMD EPYC).", "Together these used 41 vCPU-minutes."]}}